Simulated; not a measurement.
{"formula": "Cs2Hg5", "space_group": "C2/m", "property": "plasma frequency and Fermi velocity", "method": {"name": "r²SCAN", "program": "The DFT code and BoltzTraP2 26.3.1", "known_error": "In our tests on 28 metals, its plasma frequencies missed the measured ones by 13% in the median and were mostly too high, most of all in the magnets Fe and FeSn, at 1.7 and 2.6 times the measured."}, "notes": ["BoltzTraP2 interpolated the bands from 614 irreducible k-points. The sums over the Fermi surface are at 300 K, without spin–orbit coupling. The plasma frequency is Drude's, unscreened. All electrons are taken to have one mean free path λ, which isn't calculated. Correlations that make electrons heavier are left out."], "structure": {"cell": {"a": 12.207, "b": 5.689, "c": 7.701, "beta": 104.32}, "sites": [["Cs", "4i", 0.3632, 0, 0.2141], ["Hg", "2a", 0, 0, 0], ["Hg", "4i", 0.0997, 0, 0.4094], ["Hg", "4i", 0.3233, 0, 0.6961]], "relaxed_in": "r²SCAN", "starting_structure": "a calculated one from the Alexandria database"}, "values": {"plasma_frequency_eV": 2.68, "rms_fermi_velocity_1e5_m_per_s": 4.94, "resistivity_times_mean_free_path_1e-16_ohm_m2": 36.3, "lowest_plasma_frequency_eV": 2.25, "highest_plasma_frequency_eV": 3.32, "resistivity_times_mean_free_path_along_best_axis_1e-16_ohm_m2": 25.1, "resistivity_times_mean_free_path_along_worst_axis_1e-16_ohm_m2": 49.8}, "ground_state": {"method": "r²SCAN", "program": "dft", "energy_above_hull_meV_per_atom": 7, "magnetic_order": "none"}, "notes_on_the_results": {"notes": ["The plasma frequency is 3.32 eV at 10° from [101], 2.33 along b and 2.25 at 16° from [10−1], with a root mean square of 2.68. On their own k-mesh, these sums have 0.42 states per eV and atom at the Fermi level.", "The resistivity times λ is 25.1 × 10⁻¹⁶ Ω m² at 7° from [101], 43.7 along b and 49.8 at 20° from [10−1], with a harmonic mean of 36.3."]}, "run_times": {"this_property": ["r²SCAN single point with band energies, 5 runs (7 atoms, 192 k-points): from 12 s (bands at 86 k-points) to 27 s (bands at 320 k-points) on 16 vCPUs (Intel Xeon), summing to 1.7 min.", "BoltzTraP2, band interpolation and Boltzmann transport, 3 runs (7 atoms, 3 bands): from 2 s (86 irreducible k-points) to 3 s (614 irreducible k-points) on 4 vCPUs (AMD EPYC), summing to 8 s.", "Together these used 27 vCPU-minutes."]}}